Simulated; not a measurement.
{"case": "B in place of Si at the interface of TiC(111) on 4H-SiC(000-1)", "method": "The results below are calculated by density functional theory, and not measured. Each follows the name of its functional. The learned potential PET-MAD relaxed 81 starting structures. From its lowest and displacements of the best, r²SCAN in our DFT code (PAW, 500 eV, Gaussian smearing of 0.1 eV) relaxed 13 to 0.02 eV/Å on a shifted 4×4 k-mesh, and gave the listed sites' values on 8×8. The slab has a dipole correction. Its two ends are held, at the distance that PET-MAD's relaxation or else the clean cell gave, unless r²SCAN's stress across it was over 0.3 GPa and so reset that. HSE06, also in our DFT code, ran on the whole cell at r²SCAN's structures. Its value is its difference from r²SCAN on 5×5, added to r²SCAN's. Taking that on 4×4 instead moves the energies and shifts that are given by up to 0.07 eV. For 3 of HSE06's sites our DFT code warned that a state with a gap or unpaired electrons might lie lower, which wasn't pursued. Band edges are the bulk crystal's in the same functional, placed in the cell by the potential at its atoms. For the lower density, only each region's lowest site, and any undistorted rival of a distorted one, were relaxed again by r²SCAN in a wider cell, with spin where they had it and values on 3×3. The meshes leave a change of under about 0.03 eV between the densities unresolved. A site has spin only where a moment is given. Nothing has spin–orbit coupling.", "check_against_measurements": "Too few measurements were found to check this method on compounds: r²SCAN missed 5 measured shifts of the barrier, all but one by hydrogen at an unknown density, by 0.06 eV (root mean square), against 0.14 eV for guessing no change. At contacts on Si and Ge the same method failed its checks of both segregation energies and shifts. No measurement tested a segregation or partition energy at a contact on a compound, which site is lowest, the barriers themselves, or any value in HSE06 or at the lower density.", "numerical_checks": "In 24 cases at contacts, r²SCAN single points in VASP came within 0.08 eV of our DFT code's for one segregation energy each and any shift, and a finer k-mesh moved those by up to 0.04 eV. A longer search found no lower site for that energy but for a form of Se in Si that only a dense sheet can take. A slab thinner by a fifth moved four dopants' energies at one contact by up to 0.07 eV from the semiconductor's interior and 0.13 eV from the metal's.", "limits": "This is one ordered interface at 0 K, with one dopant atom in each cell. It has no steps, dislocations, vacancies, clusters or second phases, which can dominate a real sample, and nothing tests whether so much of the dopant would dissolve.", "interface": "Calculated figures here are r²SCAN's, unless another method is named. TiC (rock salt, space group Fm-3m, with a = 4.33 Å before straining) is laid with its (111) face on 4H-SiC(000-1), and its [−1 0 1] direction along the semiconductor's [1 1 −2 0]. The semiconductor has r²SCAN's own lattice, and the contact is strained to fit it, by +0.6% both along that direction and across it. That leaves it under a mean tension of 2.2 GPa, which a relaxed film lacks. That stress lowers a dopant's energy inside the contact by about 0.07 eV for each 5 Å³ that it adds, and does the opposite for one that shrinks the crystal. This orientation was picked because it fits a small cell, and needn't be the one in which a real film grows. The 4H-SiC ends in a plane of 4 C. The next plane has 4 Ti, and the one over it 4 C. The bonds from the semiconductor to the contact, up to 1.2 times the sum of the covalent radii, are 12 C–Ti of 2.45 Å and 12 Si–Ti of 2.94 Å. The slab has 23 Å of the semiconductor under 16 Å of the contact. The contact's far face is held on the strained crystal's sites, and is bare. Hydrogen closes every bond of the semiconductor's far face. A thick or doped crystal would screen the semiconductor's polarisation, but this slab doesn't, so an electron's energy rises by 0.025 eV for each Å of depth. The learned potential PET-MAD searched over where the contact begins and how the two lie, and r²SCAN relaxed 3 of its lowest structures. The lowest of those was taken, with chemical potentials in the middle of their range. Short anneals with that potential then found no lower arrangement of the same atoms. The search may have missed a lower structure, and kept only abrupt ones, so any mixing or further reaction of the two crystals is left out. The structure wasn't compared with a measured one.", "definitions": "The segregation energy is that of the cell with B on the lowest site found at the interface, less that with it on the lowest found in one side's interior, both in place of Si. It is negative where the dopant prefers the interface, which reaches from about 4.2 Å under the boundary to 3.9 Å over it. The boundary is the height at which 4H-SiC, below, meets TiC. The energies in sites count from that lowest site at the interface. Every cell is neutral and has one dopant, so in an interior too the dopants form a sheet. Its carriers can pass to the other side, 1 to 2 nm away, so that reference isn't a bulk crystal's at a set Fermi level. The shift is the doped cell's barrier for electrons less the clean cell's, from the electrostatic potential at the deep atoms of each side, so that it includes any band bending in the first 1 to 2 nm. The barrier for holes changes by as much the other way. A barrier lies between the Fermi level and a band edge of bulk 4H-SiC, and is negative where the Fermi level is in that band. B was also tried in place of Ti, with DFT only where the potential put that near the lowest. Sites that replace different atoms are compared at the chemical potentials that the crystals SiC and TiC set. It wasn't tried in place of C or as an interstitial, where it may lie lower.", "warnings": ["Inside 4H-SiC the dopant trades some charge with TiC, which lowers that reference by an amount that depends on its depth and density.", "Some of these results are doubtful; see the notes after them."], "dopant_density_in_1e14_per_cm2": 3.05, "segregation_energy_eV": {"from the interior of 4H-SiC": {"r2SCAN": -1.61, "HSE06": -1.92}}, "electron_barrier_shift_eV": {"r2SCAN": 0.65, "HSE06": 0.7}, "lowest_site_at_the_interface": {"relaxed_in": "r2SCAN", "place": "the second atomic layer of 4H-SiC", "sort": "in place of Si", "height_over_the_boundary_A": -1.5, "neighbours": "4 C at 1.72 to 1.83 Å and 3 Ti at 2.81 to 2.82 Å", "replaces_atom": 51}, "barriers_eV": {"r2SCAN": {"clean": {"for electrons": 0.42, "for holes": 2.18}, "doped": {"for electrons": 1.07, "for holes": 1.53}}, "HSE06": {"clean": {"for electrons": 0.42, "for holes": 2.72}, "doped": {"for electrons": 1.12, "for holes": 2.02}}}, "at_a_lower_density_in_r2SCAN": {"dopant_density_in_1e14_per_cm2": 0.76, "segregation_energy_eV": {"from the interior of 4H-SiC": -0.9}, "electron_barrier_shift_eV": 0.17, "neighbours_at_the_interface": "4 C at 1.76 to 1.80 Å and 3 Ti at 2.84 to 2.85 Å"}, "sites": [{"relaxed_in": "r2SCAN", "place": "the interior of 4H-SiC", "sort": "in place of Si", "height_over_the_boundary_A": -14.1, "neighbours": "4 C at 1.70 to 1.83 Å", "replaces_atom": 38, "counts_as_the_interface": false, "energy_eV": {"r2SCAN": 1.76}, "raises_the_upper_ends_levels_against_the_lowers_by_eV": {"r2SCAN": -1.74}}, {"relaxed_in": "r2SCAN", "place": "the interior of 4H-SiC", "sort": "in place of Si", "height_over_the_boundary_A": -11.6, "neighbours": "4 C at 1.72 to 1.81 Å", "replaces_atom": 49, "counts_as_the_interface": false, "energy_eV": {"r2SCAN": 1.61, "HSE06": 1.92}, "raises_the_upper_ends_levels_against_the_lowers_by_eV": {"r2SCAN": -1.73}}, {"relaxed_in": "r2SCAN", "place": "the sixth atomic layer of 4H-SiC", "sort": "in place of Si", "height_over_the_boundary_A": -6.6, "neighbours": "4 C at 1.73 to 1.80 Å", "replaces_atom": 45, "counts_as_the_interface": false, "energy_eV": {"r2SCAN": 1.16}, "raises_the_upper_ends_levels_against_the_lowers_by_eV": {"r2SCAN": -1.71}}, {"relaxed_in": "r2SCAN", "place": "the fourth atomic layer of 4H-SiC", "sort": "in place of Si", "height_over_the_boundary_A": -4.0, "neighbours": "4 C at 1.71 to 1.79 Å", "replaces_atom": 53, "counts_as_the_interface": true, "energy_eV": {"r2SCAN": 0.6, "HSE06": 0.62}, "electron_barrier_shift_eV": {"r2SCAN": 1.7, "HSE06": 1.97}}, {"relaxed_in": "r2SCAN", "place": "the second atomic layer of 4H-SiC", "sort": "in place of Si", "height_over_the_boundary_A": -1.5, "neighbours": "4 C at 1.72 to 1.83 Å and 3 Ti at 2.81 to 2.82 Å", "replaces_atom": 51, "counts_as_the_interface": true, "energy_eV": {"r2SCAN": 0.0, "HSE06": 0.0}, "electron_barrier_shift_eV": {"r2SCAN": 0.65, "HSE06": 0.7}}], "change_in_an_electrons_potential_energy": {"about": "In r²SCAN, with the dopant on that lowest site: the median over the other atoms in slices of 4 Å, against the deep atoms of 4H-SiC.", "height_over_the_boundary_A": [-24, -22, -18, -15, -10, -5, -2, 2, 6, 10, 14, 17], "eV": [0.0, 0.0, 0.0, 0.0, 0.0, 0.01, -0.19, -0.67, -0.67, -0.65, -0.64, -0.64]}, "structures": {"about": "Cartesian positions in Å, both relaxed in r²SCAN. The doped one has the lowest site at the interface, and began from PET-MAD's relaxed structure. Atoms count from 1.", "cell": [[6.1552, 0.0, 0.0], [3.0776, 5.3306, 0.0], [0.0, 0.0, 55.5442]], "boundary_z": 32.15, "held_atoms": [6, 7, 14, 15, 22, 23, 30, 31, 33, 34, 35, 36, 118, 119, 125, 126, 132, 133, 139, 140], "clean": ["Si 9.221 5.322 15.537", "C 9.221 5.321 13.645", "Si 4.604 0.879 13.018", "C 4.604 0.879 11.133", "Si 3.065 1.767 10.498", "C 3.064 1.767 8.605", "Si 4.603 0.878 7.989", "C 4.605 0.880 16.171", "Si 7.683 2.657 15.537", "C 7.682 2.656 13.645", "Si 6.143 3.545 13.018", "C 6.142 3.544 11.133", "Si 4.604 4.432 10.498", "C 4.603 4.432 8.604", "Si 6.142 3.543 7.989", "C 6.144 3.545 16.171", "Si 6.144 5.322 15.537", "C 6.143 5.321 13.645", "Si 1.527 0.879 13.018", "C 1.526 0.879 11.133", "Si 6.142 1.767 10.498", "C 6.142 1.767 8.605", "Si 1.525 0.878 7.989", "C 1.528 0.880 16.171", "Si 4.605 2.657 15.537", "C 4.604 2.656 13.645", "Si 3.065 3.545 13.018", "C 3.065 3.544 11.133", "Si 7.681 4.432 10.498", "C 7.681 4.432 8.604", "Si 3.064 3.543 7.989", "C 3.066 3.545 16.171", "H 4.603 0.879 6.500", "H 6.142 3.544 6.500", "H 1.525 0.878 6.500", "H 3.064 3.544 6.500", "C 3.067 1.769 18.684", "Si 4.606 0.880 18.057", "C 4.606 4.434 18.684", "Si 6.145 3.545 18.056", "C 6.145 1.769 18.684", "Si 1.528 0.880 18.056", "C 7.683 4.434 18.684", "Si 3.067 3.545 18.057", "Si 9.224 5.324 25.614", "C 9.223 5.323 23.723", "Si 4.607 0.881 23.095", "C 4.606 0.881 21.210", "Si 3.068 1.769 20.576", "C 4.610 0.883 31.307", "Si 3.072 1.772 30.651", "C 3.070 1.770 28.759", "Si 4.608 0.882 28.135", "C 4.608 0.882 26.249", "Ti 7.701 2.667 32.985", "C 3.080 1.777 34.070", "Ti 6.160 3.555 35.390", "C 7.698 2.666 36.597", "Ti 4.620 4.443 37.843", "Si 7.685 2.658 25.614", "C 7.685 2.658 23.723", "Si 6.146 3.546 23.095", "C 6.145 3.546 21.210", "Si 4.606 4.434 20.576", "C 6.149 3.548 31.307", "Si 4.611 4.437 30.651", "C 4.608 4.436 28.759", "Si 6.147 3.547 28.135", "C 6.147 3.547 26.249", "Ti 9.239 5.333 32.985", "C 4.619 4.442 34.070", "Ti 4.621 0.890 35.390", "C 9.237 5.331 36.598", "Ti 3.081 1.778 37.843", "Si 6.146 5.324 25.614", "C 6.146 5.323 23.723", "Si 1.529 0.881 23.095", "C 1.529 0.881 21.210", "Si 6.145 1.769 20.576", "C 1.532 0.883 31.308", "Si 6.150 1.772 30.651", "C 6.147 1.770 28.759", "Si 1.531 0.882 28.135", "C 1.530 0.882 26.249", "Ti 4.623 2.668 32.985", "C 6.158 1.777 34.070", "Ti 3.082 3.555 35.390", "C 4.620 2.666 36.597", "Ti 7.697 4.443 37.843", "Si 4.608 2.658 25.614", "C 4.607 2.658 23.723", "Si 3.068 3.546 23.095", "C 3.068 3.546 21.210", "Si 7.684 4.434 20.576", "C 3.071 3.548 31.308", "Si 7.689 4.437 30.651", "C 7.686 4.436 28.759", "Si 3.070 3.547 28.135", "C 3.069 3.547 26.249", "Ti 6.162 5.333 32.985", "C 7.697 4.442 34.070", "Ti 1.543 0.890 35.390", "C 6.159 5.331 36.597", "Ti 6.159 1.778 37.843", "C 1.540 0.888 39.093", "Ti 4.616 2.664 40.321", "C 3.079 3.554 39.093", "Ti 6.155 5.329 40.321", "C 4.618 0.888 39.093", "Ti 7.694 2.664 40.321", "C 6.157 3.554 39.093", "Ti 9.232 5.329 40.321", "C 6.152 1.774 41.585", "Ti 3.070 3.548 42.807", "C 4.608 2.660 44.081", "Ti 7.678 4.432 45.299", "C 3.065 3.546 46.578", "Ti 6.136 5.319 47.799", "C 7.675 4.431 49.044", "C 7.691 4.440 41.585", "Ti 1.531 0.883 42.807", "C 6.147 5.325 44.081", "Ti 6.139 1.767 45.299", "C 1.526 0.881 46.578", "Ti 4.597 2.654 47.799", "C 6.136 1.766 49.044", "C 3.075 1.774 41.585", "Ti 6.147 3.548 42.807", "C 7.685 2.660 44.081", "Ti 4.600 4.432 45.299", "C 6.142 3.546 46.578", "Ti 9.214 5.319 47.799", "C 4.597 4.431 49.044", "C 4.614 4.440 41.585", "Ti 4.608 0.883 42.807", "C 9.224 5.325 44.081", "Ti 3.061 1.767 45.299", "C 4.604 0.881 46.577", "Ti 7.675 2.654 47.799", "C 3.059 1.766 49.044"], "doped": ["Si 9.227 5.323 15.704", "C 9.225 5.322 13.813", "Si 4.608 0.880 13.185", "C 4.606 0.879 11.300", "Si 3.067 1.768 10.665", "C 3.064 1.767 8.772", "Si 4.603 0.878 8.156", "C 4.611 0.881 16.338", "Si 7.689 2.657 15.704", "C 7.686 2.657 13.812", "Si 6.147 3.545 13.185", "C 6.145 3.545 11.300", "Si 4.606 4.433 10.665", "C 4.603 4.432 8.771", "Si 6.142 3.544 8.156", "C 6.150 3.546 16.338", "Si 6.150 5.323 15.704", "C 6.148 5.322 13.812", "Si 1.531 0.880 13.185", "C 1.529 0.879 11.300", "Si 6.145 1.768 10.665", "C 6.142 1.767 8.772", "Si 1.525 0.878 8.156", "C 1.534 0.881 16.338", "Si 4.611 2.657 15.704", "C 4.609 2.657 13.812", "Si 3.070 3.545 13.185", "C 3.067 3.545 11.300", "Si 7.683 4.433 10.665", "C 7.681 4.432 8.771", "Si 3.064 3.543 8.156", "C 3.073 3.546 16.338", "H 4.603 0.879 6.667", "H 6.142 3.544 6.667", "H 1.525 0.879 6.667", "H 3.064 3.544 6.667", "C 3.075 1.770 18.852", "Si 4.614 0.881 18.224", "C 4.614 4.435 18.851", "Si 6.153 3.547 18.223", "C 6.153 1.770 18.851", "Si 1.536 0.881 18.223", "C 7.692 4.435 18.851", "Si 3.075 3.547 18.223", "Si 9.238 5.326 25.798", "C 9.236 5.325 23.899", "Si 4.620 0.882 23.262", "C 4.618 0.882 21.377", "Si 3.078 1.771 20.744", "C 4.572 0.918 31.390", "B 3.087 1.774 30.751", "C 3.085 1.773 29.031", "Si 4.600 0.898 28.313", "C 4.614 0.889 26.422", "Ti 7.737 2.655 32.952", "C 3.095 1.777 34.085", "Ti 6.175 3.555 35.386", "C 7.709 2.666 36.600", "Ti 4.632 4.442 37.848", "Si 7.702 2.659 25.775", "C 7.697 2.660 23.886", "Si 6.158 3.548 23.260", "C 6.156 3.548 21.376", "Si 4.616 4.436 20.742", "C 6.166 3.551 31.417", "Si 4.623 4.442 30.746", "C 4.626 4.437 28.888", "Si 6.163 3.550 28.269", "C 6.161 3.549 26.397", "Ti 9.255 5.333 33.002", "C 4.633 4.443 34.081", "Ti 4.633 0.890 35.395", "C 9.249 5.331 36.605", "Ti 3.093 1.777 37.852", "Si 6.160 5.329 25.775", "C 6.158 5.326 23.886", "Si 1.540 0.882 23.262", "C 1.538 0.882 21.377", "Si 6.155 1.771 20.742", "C 1.605 0.918 31.390", "Si 6.167 1.770 30.747", "C 6.163 1.776 28.888", "Si 1.569 0.898 28.312", "C 1.552 0.889 26.421", "Ti 4.619 2.656 32.954", "C 6.173 1.777 34.081", "Ti 3.096 3.553 35.395", "C 4.633 2.666 36.600", "Ti 7.710 4.442 37.848", "Si 4.619 2.659 25.775", "C 4.619 2.660 23.886", "Si 3.080 3.550 23.262", "C 3.078 3.549 21.377", "Si 7.694 4.436 20.742", "C 3.089 3.488 31.390", "Si 7.710 4.442 30.747", "C 7.699 4.437 28.888", "Si 3.085 3.522 28.312", "C 3.083 3.540 26.422", "Ti 6.177 5.357 32.952", "C 7.712 4.443 34.080", "Ti 1.559 0.891 35.395", "C 6.171 5.330 36.600", "Ti 6.171 1.777 37.848", "C 1.551 0.887 39.096", "Ti 4.625 2.663 40.325", "C 3.089 3.552 39.096", "Ti 6.164 5.327 40.325", "C 4.627 0.887 39.096", "Ti 7.702 2.663 40.325", "C 6.167 3.552 39.097", "Ti 9.241 5.327 40.326", "C 6.159 1.772 41.588", "Ti 3.075 3.546 42.810", "C 4.612 2.658 44.083", "Ti 7.681 4.431 45.300", "C 3.066 3.545 46.579", "Ti 6.136 5.320 47.799", "C 7.675 4.431 49.044", "C 7.698 4.438 41.588", "Ti 1.537 0.881 42.810", "C 6.151 5.324 44.083", "Ti 6.142 1.766 45.300", "C 1.528 0.880 46.579", "Ti 4.597 2.654 47.799", "C 6.136 1.766 49.044", "C 3.082 1.773 41.589", "Ti 6.153 3.547 42.811", "C 7.690 2.658 44.083", "Ti 4.603 4.431 45.300", "C 6.144 3.545 46.579", "Ti 9.214 5.320 47.799", "C 4.597 4.431 49.044", "C 4.620 4.438 41.588", "Ti 4.614 0.881 42.810", "C 9.229 5.324 44.083", "Ti 3.065 1.766 45.300", "C 4.605 0.880 46.579", "Ti 7.675 2.654 47.799", "C 3.059 1.766 49.044"]}, "notes_on_the_results": {"warnings": ["The clean cell has a built-in field, so its band edges are followed to the boundary, and in r²SCAN its barriers change by 0.02 eV for each Å by which that is placed differently.", "In r²SCAN a site about halfway to the interior of 4H-SiC differs from the like site there by −0.45 eV, so that reference depends on its depth or its neighbours.", "In r²SCAN the segregation energy from 4H-SiC changes by +0.71 eV at the lower density, so the main value isn't a lone dopant's."]}, "run_times": ["r²SCAN relaxation in our DFT code, 14 runs (140 atoms): 176 to 419 s each on 16 vCPUs (AMD EPYC, Intel Xeon).", "search of the dopant's sites with the learned potential PET-MAD (140 atoms): 253 s on 16 vCPUs (AMD EPYC).", "r²SCAN single point in our DFT code, 16 runs (140 atoms): 85 to 912 s each on 16 vCPUs (AMD EPYC).", "r²SCAN single point in our DFT code, 2 runs (140 atoms): 5,257 to 5,385 s each on 16 vCPUs (AMD EPYC).", "HSE06 single point in our DFT code, 8 runs (140 atoms): 223 to 477 s each on 32 vCPUs (AMD EPYC).", "r²SCAN relaxation in our DFT code, 3 runs (560 atoms): 181 to 936 s each on 32 vCPUs (AMD EPYC).", "r²SCAN single point in our DFT code, 3 runs (560 atoms): 313 to 784 s each on 32 vCPUs (AMD EPYC).", "r²SCAN band edges of a bulk crystal in our DFT code, 2 runs (8 atoms): 7 s each on 16 vCPUs (AMD EPYC).", "HSE06 band edges of a bulk crystal in our DFT code (8 atoms): 13 s on 16 vCPUs (AMD EPYC)."]}